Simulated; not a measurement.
{"formula": "Cu2BeSnTe4", "space_group": "I-4", "property": "spin–orbit splittings at the band edges", "method": {"name": "r²SCAN with spin–orbit coupling", "program": "dft", "known_error": "In our tests on 11 semiconductors with no atom heavier than tellurium, r²SCAN's split-off energies were typically 5% under the measured ones (in Carrier and Wei, arXiv:cond-mat/0403409), while its gaps are usually too narrow, and its spin splittings have had only one test against measurement (Sakano et al., arXiv:1205.3005)."}, "notes": ["The bands, and so the gap, were made self-consistent with spin–orbit coupling, with no atom moved.", "Coordinates of k are in the reciprocal axes of the conventional cell.", "The remaining notes are on the crystal's structure and ground state.", "The ground state's two gaps alone don't show whether spin–orbit coupling has inverted the bands.", "r²SCAN+rVV10 puts Cu's and Ag's filled d levels too high, so such a compound's gap is typically 0.6 to 1.1 eV too narrow, and can close.", "With spin–orbit coupling a gap in r²SCAN+rVV10 is usually too narrow, unless the bands are inverted, so it needn't be nearer the real one than the gap without."], "caution": "Some of these results are doubtful; see the notes after them.", "values": {"r²SCAN_gap_without_the_coupling_eV": 0.27, "r²SCAN_gap_with_the_coupling_eV": 0.1, "valence_top_at": "Γ", "conduction_bottom_at": "near k = (0.5, 0.49, 0)", "valence_split_off_energy_eV": 0.54, "valence_spin_splitting_meV": 0, "valence_spin_splitting_coefficient_α_eV_Å": 0.1, "conduction_spin_splitting_meV": 16, "conduction_spin_splitting_coefficient_α_eV_Å": 0.63}, "structure": {"cell": {"a": 5.992, "c": 11.876}, "sites": [["Cu", "2a", 0, 0, 0], ["Cu", "2c", 0, 0.5, 0.25], ["Be", "2b", 0, 0, 0.5], ["Sn", "2d", 0, 0.5, 0.75], ["Te", "8g", 0.2251, 0.2591, 0.3866]], "relaxed_in": "r²SCAN+rVV10", "starting_structure": "a calculated one, made by putting other elements into a structure from the Materials Project or the Crystallography Open Database and relaxing it with the learned potential PET-OMat"}, "ground_state": {"method": "r²SCAN+rVV10", "program": "dft", "energy_above_hull_meV_per_atom": 16, "magnetic_order": "none"}, "notes_on_the_results": {"notes": ["In so narrow a gap the coupling may have inverted the bands, which this calculation doesn't check.", "r²SCAN's gap with the coupling, 0.10 eV, is well under HSE06's with spin–orbit coupling, 0.53, which can make the spin splittings many times too large.", "Without the coupling, the valence edge at Γ has three levels within 64 meV. With it, the second pair of levels there lies 58 meV lower than the first, and the third 574 meV lower. That fits one threefold level which the crystal field has split, with a split-off energy of 543 meV, though the levels' orbitals weren't examined.", "Without the coupling, the conduction edge isn't a threefold level that lies clear of the other bands, so it gets no split-off energy.", "Spins at the valence edge: the band's two branches lie within 1 meV of each other. Near Γ they part by 2αk, with a linear coefficient α of 0.10 eV Å across [0 0 1] and next to nothing along it. The two branches carry next to no spin.", "Spins at the conduction edge: the band's two branches lie 16 meV apart. The edge lies 0.014 Å⁻¹ from the zone-boundary point k = (0.5, 0.5, 0), where time reversal makes them meet, and 3.7 meV lower than the band there. Near that point they part by 2αk, with a linear coefficient α of 0.63 eV Å roughly along [2 3 0], 0.25 along [0 0 1], and 0.20 at right angles to both. The spins mix Rashba's pattern with a radial one. Their component along any one axis makes up at most 79% of their squared length, with each direction of k weighted by its splitting squared. The points that are equivalent to it, or nearly, have other axes, and over them all the share is 44%."]}, "run_times": {"this_property": ["r²SCAN single point, 2 runs (8 atoms): 6 s (4×4×4 k-mesh) and 14 s (200 k-points) on 4 vCPUs (AMD EPYC).", "r²SCAN single point with band energies, 2 runs (8 atoms, 128 k-points): 13 s (bands at 8 k-points) and 28 s (bands at 97 k-points) on 4 vCPUs (AMD EPYC).", "r²SCAN+SOC single point with band energies (8 atoms, 75 k-points, with a search for the band edges): 1.9 min on 16 vCPUs (AMD EPYC).", "Together these used 35 vCPU-minutes."]}}